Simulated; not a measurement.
{"formula": "CrPd15Sb4", "space_group": "P4/mmm", "property": "magnetic ground state among collinear orders", "method": {"name": "r²SCAN", "program": "dft", "known_error": "On metals of V to Ni other than oxides and halides in our tests, it told rightly whether a magnet has a net moment or is an antiferromagnet in 82 of 96, made strong magnets' net moments 14% too large on average, and gave moments to 13 of 22 that have no magnetic order. Its competing phases and elements may have used any of our builds. Put on one zero, their energies agreed within 0.13 meV per atom in nine of ten, but about one magnetic run in fifty ended in another state."}, "notes": ["The moments are spins alone, and a site's is that within a sphere whose radius is about 0.4 of its atom's shortest bond.", "The values with spin–orbit coupling rest on a further run, with no atom moved and the spins started along c. All the others leave it out.", "r²SCAN puts the magnetic metals Cr, Fe and Co too low in energy beside many of their compounds, so one that has been made can seem unstable, most of all where that element is among its competing phases.", "Plain r²SCAN's moments in the antiferromagnetic metals that we tested were about right where the measured ones are large, but 1 to 2 μB too high where those are about 2 μB or less. Plain r²SCAN also gives moments, small or large, to many metals that have no magnetic order."], "caution": "Some of these results are doubtful; see the notes after them.", "values": {"magnetic_order": "antiferromagnetic", "kind_of_order_is_decided_in_this_method": true, "net_moment_μB_per_formula_unit": 0.0, "site_moments_μB": {"Cr": [3.6, -3.6]}, "with_spin_orbit": {"sizes_of_spin_moments_μB": {"Cr": 3.6}}, "without_it_on_the_same_k_points": {"sizes_of_spin_moments_μB": {"Cr": 3.6}}, "list_of_orders": [{"order": "the ground state's order (spins opposed in all of the Cr–Cr pairs at 4.01 Å and none at 19.93 Å)", "energy_meV_per_magnetic_atom": -35}, {"order": "spins opposed in all of the Cr–Cr pairs at 4.01 Å and all at 19.93 Å", "energy_meV_per_magnetic_atom": -30}, {"order": "parallel spins", "energy_meV_per_magnetic_atom": 0}, {"order": "spins opposed in none of the Cr–Cr pairs at 4.01 Å and all at 19.93 Å", "energy_meV_per_magnetic_atom": 5.3}]}, "structure": {"cell": {"a": 4.003, "c": 19.956}, "sites": [["Cr", "1a", 0, 0, 0], ["Pd", "1c", 0.5, 0.5, 0], ["Pd", "2e", 0, 0.5, 0.5], ["Pd", "2h", 0.5, 0.5, 0.2006], ["Pd", "2h", 0.5, 0.5, 0.4004], ["Pd", "4i", 0, 0.5, 0.0966], ["Pd", "4i", 0, 0.5, 0.2991], ["Sb", "2g", 0, 0, 0.1902], ["Sb", "2g", 0, 0, 0.3971]], "relaxed_in": "r²SCAN", "starting_structure": "a calculated one from the Alexandria database"}, "ground_state": {"method": "r²SCAN", "program": "dft", "energy_above_hull_meV_per_atom": 45}, "notes_on_the_results": {"notes": ["By their coarse meshes of k-points, the list's energies can be several meV off.", "Spins are opposed in all of the Cr–Cr pairs at 4.00 Å and in none at 5.66 Å. The spins form alternating (110) layers, 2.8 Å apart.", "This is the lowest state found from six collinear starts. The list's distances and energies, per Cr, are from rougher runs with fewer k-points, on the structure relaxed from parallel spins. With the two compared states relaxed and with the full k-points, this state lies 25 meV per Cr below parallel spins. The list leaves out further states, from +21 up."]}}